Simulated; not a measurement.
{"material": "amorphous SiO₂/largely crystalline HfO₂ with an oxide layer of 75% Sc and 25% V", "family": "dipole layers between amorphous silica and largely crystalline hafnia", "design": {"dopant": "V", "codopant": "Sc", "share": 75}, "added_cations_1e14_per_cm2": {"Sc": 5.44, "V": 1.81}, "method": "Learned potentials made this structure. NEP89 quenched the two films, and PET-MAD relaxed them, and then, with every mass set to 25 u, melted the middle of the stack at 5000 K, held it at 3200 K for 4.5 ps, cooled it to 1400 K in 9 ps and then to 100 K, and relaxed it. r²SCAN at 500 eV (PAW, Γ point, dipole correction) then relaxed it for up to 12 steps, towards 0.12 eV/Å. Atoms tagged 0 stayed where the potentials put them, and those tagged 2 moved as one body. The undoped stacks' and crystalline oxides' values were calculated beforehand in the DFT code, with the same PAW files. A threshold shift is the vacuum step of a blank, which is the same stack with a layer of HfO₂, less this stack's.", "check_against_measurements": "This method missed its check: for six elements, differences between mean shifts were 0.32 V off, where 0.25 was allowed and predicting no change gives 0.44. That supports a large change's direction, and not its size. The other quantities are unchecked. Measured with Sc alone, in other stacks: −0.05 V for a whole film of its oxide, with fixed charge taken out (Adachi et al., ECS Transactions 11(4), 157, 2007). No measured shift was compared for V.", "limits": "There is no silicon channel, gate metal or fixed charge, and the layer was put at the interface by hand. The potentials have no explicit long-range electrostatics. PET-MAD's energies favour large dipoles more than r²SCAN's do, so it probably exaggerates differences between layers. The slab's free faces can set its gap. The melt's height is fixed by an assumed volume for each oxide, which the added thickness mostly repeats.", "note": "This is one small glass. Its step scatters from glass to glass by 0.6 to 1.2 V, depending on the layer, so only the mean of many is a prediction. A state's shares are as the DFT code divides it among the atoms, and another division would give other shares.", "zero_of_the_shifts": "The blank only adds HfO₂ to HfO₂, which should shift nothing, yet its vacuum step lies 0.26 ± 0.05 V from that of the stack with no layer, for an unknown cause. So the zero of these shifts is unsure by about that much, and those from the blank were mostly more negative than the measured ones. This layer's mean shift is negative from the blank and positive from the stack with no layer, so the calculation doesn't show which way it moves a threshold.", "threshold_shift_of_all_cells_V": {"mean": -0.195, "standard_error": 0.083, "cells": 126, "mean_from_the_stack_with_no_layer": 0.074}, "r2SCAN": {"vacuum_step_hafnia_less_silica_eV": -1.142, "slab_gap_eV": 1.883, "highest_filled_state_shares": {"O": 0.95, "Si": 0.0, "Hf": 0.05, "Sc": 0.0, "V": 0.0}, "lowest_empty_state_shares": {"O": 0.24, "Si": 0.01, "Hf": 0.02, "Sc": 0.01, "V": 0.73}, "threshold_shift_V": -0.688, "largest_force_left_eV_per_angstrom": 0.103, "dopants": {"Sc": {"effective_coordination_number": 4.82, "oxygen_bond_angstrom": 2.088, "share_of_its_oxygens_on_Si": 0.59, "share_of_its_oxygens_on_Hf": 0.48}, "V": {"effective_coordination_number": 4.05, "oxygen_bond_angstrom": 1.741, "share_of_its_oxygens_on_Si": 0.33, "share_of_its_oxygens_on_Hf": 0.44}}, "Si_O_Si_bridges": 39, "oxygens_on_one_Si": 19, "O_O_bonds": 0}, "structure_from_the_learned_potentials": {"cell_angstrom": [10.5, 10.5, 29.0], "elements": "O O Si O O Si O O O O Si Si O Si O O Si Si Si O Si O O O Si Si O O O O Si Si O O O O Si O O O O O Si O Si Si O Si O O O O Si O O O O O O O O Si O Si Si Si O O Si O O O O O Hf O O O O O O Hf Hf Hf Hf O Hf Hf O O O O O O O Hf O Hf O O O O O O Hf O Hf Hf O O Hf O Hf O O O O O Hf Hf Hf O O Hf O O O Hf O O O Hf Hf O O Hf O O O O Hf Hf O O O Sc V O Sc O O Sc O O O O O V O O O O Sc O Sc Sc", "tags": "1001110011011110011100101001010001101000000101000011000101100111111101012112212121111221111122222121122112221122212211111111222211122122121122221111111111111111111111", "positions_angstrom": [[1.038, 7.457, 13.07], [4.109, 6.675, 7.389], [1.584, 4.051, 7.912], [5.895, 8.674, 12.307], [7.584, 6.62, 10.61], [1.0, 4.67, 10.909], [2.352, 7.379, 5.636], [8.678, 5.124, 7.529], [4.144, 1.513, 10.416], [8.826, 3.363, 9.625], [1.629, 8.667, 6.356], [1.734, 8.65, 12.199], [9.929, 7.334, 15.444], [1.187, 9.376, 9.271], [4.353, 9.485, 10.089], [1.655, 8.47, 7.982], [7.398, 9.168, 8.445], [3.705, 8.43, 15.935], [8.874, 0.48, 16.666], [5.554, 2.428, 12.406], [3.836, 0.393, 6.214], [2.869, 3.189, 7.444], [1.338, 2.082, 15.1], [0.127, 3.354, 7.748], [6.52, 3.709, 12.356], [7.943, 5.652, 6.165], [7.91, 9.407, 5.345], [10.176, 9.919, 9.323], [6.96, 10.434, 7.525], [1.543, 9.908, 13.22], [5.672, 6.67, 7.809], [6.789, 10.482, 5.904], [5.194, 10.15, 5.664], [2.103, 0.195, 9.413], [4.932, 6.957, 10.596], [5.534, 3.272, 6.57], [9.137, 10.064, 10.589], [0.074, 8.82, 5.868], [6.182, 8.06, 8.504], [6.534, 6.389, 6.477], [7.602, 4.289, 5.293], [2.514, 9.981, 5.962], [3.943, 3.288, 6.214], [1.388, 8.54, 10.638], [9.007, 8.393, 6.071], [4.642, 8.382, 11.262], [3.984, 0.674, 7.819], [2.973, 6.073, 6.383], [8.116, 2.613, 7.196], [3.692, 1.853, 5.46], [0.172, 3.284, 11.559], [1.71, 4.277, 9.522], [9.042, 3.619, 8.044], [3.614, 4.779, 5.56], [7.008, 1.477, 5.26], [5.952, 4.636, 11.212], [8.846, 6.849, 5.518], [4.386, 0.171, 12.847], [10.439, 5.834, 10.838], [8.65, 8.45, 7.669], [5.913, 5.393, 8.777], [3.711, 0.334, 9.39], [9.208, 1.117, 11.08], [9.175, 2.722, 11.063], [4.242, 1.585, 12.035], [6.18, 5.938, 10.307], [9.399, 8.996, 11.743], [2.88, 2.079, 12.762], [7.038, 2.917, 6.03], [7.689, 9.752, 9.905], [1.665, 5.462, 7.134], [0.663, 4.97, 14.167], [0.448, 5.954, 23.734], [8.73, 3.496, 15.169], [0.103, 5.873, 18.602], [8.088, 7.696, 21.725], [5.368, 0.7, 21.92], [6.905, 9.454, 20.085], [8.133, 2.444, 23.68], [4.208, 9.329, 19.983], [0.443, 2.455, 23.739], [3.275, 7.584, 19.308], [2.661, 6.099, 13.612], [6.331, 6.519, 14.178], [3.218, 4.282, 19.304], [0.441, 9.457, 23.74], [6.84, 4.195, 23.307], [5.746, 6.017, 17.363], [4.054, 5.955, 20.192], [7.438, 6.191, 15.994], [4.306, 1.96, 15.342], [9.215, 7.368, 17.945], [8.088, 4.193, 21.722], [8.133, 9.441, 23.686], [5.368, 4.2, 21.917], [1.59, 7.706, 23.311], [0.118, 0.702, 21.923], [8.271, 0.557, 19.607], [2.838, 7.712, 21.724], [8.567, 2.481, 19.991], [2.797, 3.231, 17.354], [8.088, 0.692, 21.727], [5.368, 7.703, 21.919], [6.617, 4.777, 18.791], [8.365, 8.16, 16.309], [0.116, 7.705, 21.924], [4.252, 2.451, 22.206], [6.839, 7.696, 23.31], [10.342, 4.796, 16.896], [2.356, 9.673, 15.84], [1.588, 0.705, 23.314], [8.137, 5.94, 23.68], [9.504, 2.45, 22.208], [4.564, 2.914, 19.971], [5.692, 2.448, 23.734], [2.884, 9.457, 23.684], [8.303, 6.247, 13.448], [9.906, 1.39, 17.525], [6.654, 3.316, 19.989], [8.202, 7.854, 19.631], [9.428, 5.33, 14.992], [4.612, 9.603, 15.081], [3.996, 8.64, 17.586], [5.616, 9.778, 18.694], [2.839, 4.203, 21.721], [2.889, 5.955, 23.675], [2.886, 2.458, 23.683], [9.506, 5.949, 22.208], [7.588, 1.281, 16.189], [6.418, 1.23, 19.009], [2.161, 4.822, 12.048], [9.502, 9.452, 22.212], [6.837, 0.695, 23.311], [1.448, 7.295, 18.847], [5.695, 5.949, 23.731], [4.256, 5.952, 22.202], [5.454, 4.078, 16.37], [0.118, 4.2, 21.923], [9.279, 6.091, 20.093], [6.522, 7.76, 18.238], [1.593, 4.203, 23.309], [4.251, 9.452, 22.21], [5.69, 9.448, 23.738], [2.839, 0.709, 21.728], [4.587, 6.242, 13.354], [9.128, 7.0, 11.732], [5.91, 9.744, 13.796], [7.003, 8.534, 14.667], [6.942, 2.799, 15.216], [8.093, 9.879, 17.714], [1.263, 4.352, 19.213], [0.838, 8.72, 14.899], [3.095, 4.336, 14.725], [2.574, 7.392, 15.242], [9.556, 9.855, 15.688], [6.442, 4.36, 13.842], [9.43, 9.408, 20.073], [3.872, 3.44, 15.968], [6.779, 0.583, 13.845], [3.814, 5.792, 17.904], [3.306, 8.176, 12.214], [5.021, 7.181, 15.806], [0.623, 2.884, 16.783], [8.059, 3.239, 12.112], [2.911, 0.554, 14.423], [1.42, 3.247, 13.444]]}, "structure_after_r2SCAN": {"cell_angstrom": [10.5, 10.5, 29.0], "elements": "O O Si O O Si O O O O Si Si O Si O O Si Si Si O Si O O O Si Si O O O O Si Si O O O O Si O O O O O Si O Si Si O Si O O O O Si O O O O O O O O Si O Si Si Si O O Si O O O O O Hf O O O O O O Hf Hf Hf Hf O Hf Hf O O O O O O O Hf O Hf O O O O O O Hf O Hf Hf O O Hf O Hf O O O O O Hf Hf Hf O O Hf O O O Hf O O O Hf Hf O O Hf O O O O Hf Hf O O O Sc V O Sc O O Sc O O O O O V O O O O Sc O Sc Sc", "tags": "1001110011011110011100101001010001101000000101000011000101100111111101012112212121111221111122222121122112221122212211111111222211122122121122221111111111111111111111", "positions_angstrom": [[1.095, 7.311, 13.047], [4.109, 6.675, 7.389], [1.584, 4.051, 7.912], [5.93, 8.62, 12.227], [7.495, 6.458, 10.754], [0.997, 4.552, 10.933], [2.352, 7.379, 5.636], [8.678, 5.124, 7.529], [4.171, 1.45, 10.444], [8.836, 3.31, 9.609], [1.629, 8.667, 6.356], [1.755, 8.535, 12.193], [10.031, 7.12, 15.452], [1.198, 9.342, 9.291], [4.362, 9.437, 10.05], [1.655, 8.47, 7.982], [7.398, 9.168, 8.445], [3.766, 8.205, 15.902], [8.956, 0.276, 16.635], [5.529, 2.317, 12.496], [3.836, 0.393, 6.214], [2.869, 3.189, 7.444], [1.452, 1.938, 15.226], [0.127, 3.354, 7.748], [6.44, 3.626, 12.281], [7.943, 5.652, 6.165], [7.91, 9.407, 5.345], [10.188, 9.88, 9.349], [6.96, 10.434, 7.525], [1.548, 9.768, 13.24], [5.672, 6.67, 7.809], [6.789, 10.482, 5.904], [5.194, 10.15, 5.664], [2.115, 0.16, 9.445], [4.873, 6.898, 10.558], [5.534, 3.272, 6.57], [9.143, 9.996, 10.61], [0.074, 8.82, 5.868], [6.182, 8.06, 8.504], [6.534, 6.389, 6.477], [7.602, 4.289, 5.293], [2.514, 9.981, 5.962], [3.943, 3.288, 6.214], [1.399, 8.465, 10.631], [9.007, 8.393, 6.071], [4.641, 8.335, 11.223], [3.984, 0.674, 7.819], [2.973, 6.073, 6.383], [8.116, 2.613, 7.196], [3.692, 1.853, 5.46], [0.138, 3.196, 11.568], [1.71, 4.23, 9.526], [9.042, 3.619, 8.044], [3.614, 4.779, 5.56], [7.008, 1.477, 5.26], [5.77, 4.487, 11.14], [8.846, 6.849, 5.518], [4.412, 0.049, 12.864], [10.446, 5.731, 10.873], [8.65, 8.45, 7.669], [5.913, 5.393, 8.777], [3.721, 0.302, 9.388], [9.207, 1.043, 11.112], [9.155, 2.646, 11.042], [4.229, 1.465, 12.07], [6.092, 5.843, 10.332], [9.389, 8.902, 11.741], [2.844, 1.916, 12.776], [7.038, 2.917, 6.03], [7.695, 9.718, 9.912], [1.665, 5.462, 7.134], [0.747, 4.838, 14.201], [0.418, 5.617, 23.688], [8.779, 3.269, 14.727], [0.044, 5.526, 18.534], [8.059, 7.358, 21.679], [5.338, 0.363, 21.874], [6.944, 9.161, 20.031], [8.103, 2.107, 23.633], [4.214, 8.985, 19.962], [0.413, 2.117, 23.693], [3.294, 7.244, 19.234], [2.699, 5.922, 13.593], [6.372, 6.345, 14.152], [3.24, 3.958, 19.232], [0.411, 9.12, 23.694], [6.811, 3.858, 23.26], [5.822, 5.721, 17.321], [4.014, 5.616, 20.148], [7.5, 5.983, 15.958], [4.43, 1.719, 15.242], [9.199, 7.06, 17.911], [8.059, 3.856, 21.675], [8.103, 9.104, 23.639], [5.338, 3.863, 21.87], [1.561, 7.368, 23.265], [0.088, 0.365, 21.877], [8.318, 0.247, 19.536], [2.808, 7.374, 21.678], [8.604, 2.159, 19.981], [3.026, 2.952, 17.323], [8.058, 0.355, 21.681], [5.338, 7.366, 21.872], [6.647, 4.45, 18.758], [8.454, 7.939, 16.237], [0.086, 7.368, 21.878], [4.223, 2.114, 22.16], [6.809, 7.359, 23.263], [10.235, 4.426, 16.847], [2.425, 9.472, 15.83], [1.559, 0.368, 23.268], [8.108, 5.602, 23.634], [9.474, 2.112, 22.162], [4.554, 2.61, 19.911], [5.662, 2.111, 23.688], [2.854, 9.119, 23.638], [8.38, 6.138, 13.465], [9.983, 1.084, 17.603], [6.668, 2.976, 19.942], [8.18, 7.517, 19.604], [9.459, 5.082, 14.95], [4.666, 9.361, 15.026], [4.008, 8.39, 17.553], [5.611, 9.479, 18.695], [2.809, 3.866, 21.674], [2.859, 5.618, 23.629], [2.856, 2.121, 23.636], [9.476, 5.612, 22.161], [7.76, 1.21, 16.173], [6.445, 0.941, 18.993], [2.171, 4.665, 12.054], [9.472, 9.115, 22.165], [6.808, 0.358, 23.265], [1.475, 6.839, 18.811], [5.665, 5.612, 23.684], [4.226, 5.615, 22.156], [5.558, 3.849, 16.233], [0.088, 3.863, 21.876], [9.277, 5.736, 20.046], [6.475, 7.442, 18.291], [1.564, 3.866, 23.263], [4.222, 9.115, 22.163], [5.661, 9.111, 23.691], [2.809, 0.372, 21.681], [4.616, 6.167, 13.318], [9.126, 6.893, 11.745], [5.958, 9.581, 13.76], [7.051, 8.369, 14.611], [7.045, 2.451, 14.901], [8.1, 9.644, 17.6], [1.243, 3.876, 18.93], [0.895, 8.524, 14.892], [3.179, 4.131, 14.666], [2.623, 7.18, 15.236], [9.632, 9.663, 15.64], [6.448, 4.275, 13.763], [9.425, 9.064, 20.017], [3.996, 3.2, 15.872], [6.837, 0.44, 13.832], [3.894, 5.522, 17.855], [3.336, 8.133, 12.194], [5.091, 6.958, 15.796], [0.787, 2.654, 17.035], [7.959, 3.144, 11.999], [2.935, 0.379, 14.438], [1.404, 3.069, 13.546]]}, "run_times": ["melt and quench of 2 cells with the learned potential PET-MAD, 64 runs (166 atoms): 2,687 to 6,491 s each on 4 vCPUs (AMD EPYC, Intel Xeon).", "r²SCAN relaxation, 128 runs (166 atoms): 112 to 1,077 s each on 16 vCPUs (AMD EPYC, Intel Xeon).", "HSE06 single point, 4 runs (166 atoms): 555 to 1,062 s each on 16 vCPUs (AMD EPYC, Intel Xeon)."]}